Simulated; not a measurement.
{"formula": "BaCaBi", "space_group": "P4/nmm", "property": "band gap", "method": {"name": "HSE06, without phonons or spin–orbit coupling", "program": "dft", "known_error": "In our tests HSE06 closed several narrow gaps, of up to 0.3 eV, and an optical one of 0.75 eV. A zero can also be false where the real crystal has a lower symmetry."}, "caution": "The crystal's structure or ground state is in some doubt; see the notes after the results.", "values": {"band_gap_eV": 0.0, "sizes_of_the_largest_moments_within_atomic_spheres_μB": {"Ca": 0.18, "Ba": 0.15}}, "structure": {"origin_choice": 2, "cell": {"a": 5.005, "c": 9.263}, "sites": [["Ba", "2c", 0.25, 0.25, 0.3528], ["Ca", "2a", 0.75, 0.25, 0], ["Bi", "2c", 0.25, 0.25, 0.7563]], "relaxed_in": "r²SCAN+rVV10", "starting_structure": "a calculated one from the Alexandria database"}, "ground_state": {"method": "r²SCAN+rVV10", "program": "dft", "energy_above_hull_meV_per_atom": 70, "band_gap_eV": 0.0, "band_gap_with_spin_orbit_eV": 0.0, "magnetic_order": "ferromagnetic", "kind_of_order_is_decided_in_this_method": false}, "notes_on_the_results": {"notes": ["Neither spin has a gap at the Fermi level in HSE06.", "The remaining notes are on the crystal's structure and ground state.", "The crystal lies 70 meV per atom above another structure of this formula, one from OQMD in space group I4/mmm.", "The magnetic order is undecided, since the lowest states are too close to rank with confidence. DFT often gives a metal weak moments that the real one lacks, so this one's may not be real."]}, "run_times": {"this_property": ["HSE06 single point with band energies (6 atoms, 64 k-points, bands at 6 k-points, spin-polarised): 61 s on 16 vCPUs (Intel Xeon)."]}}